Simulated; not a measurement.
{"formula": "BiOs2O6", "space_group": "C2/c", "property": "Bader charges", "method": {"name": "r²SCAN, with Bader's analysis of the density", "program": "our DFT code", "known_error": "In our tests on over 100 crystals, our DFT code's and VASP's mean charges of an element differed by 0.01 e in the median, and by about 0.3 e at most, in perchlorates, where our DFT code's match a calculation with all the electrons."}, "notes": ["Sites are numbered by element in the order of the structure's list, and are given only where an element's atoms differ by 0.05 e or more.", "A Bader charge is not an oxidation state: in a salt it's usually smaller, and in an alloy it also counts how the atoms share the space.", "Our own script averages the atoms' charges, and gives any maximum of the density on a bond between two like atoms of a non-metal or metalloid to those atoms.", "Electrons between the atoms, as in an electride, count as an atom's unless the density has a maximum there.", "The values leave out spin–orbit coupling.", "The remaining notes are on the crystal's structure and ground state.", "Without a U, r²SCAN can turn an insulating oxide or halide with moments into a metal.", "The magnetic orders were compared without spin–orbit coupling, which is strong on Os, and can change which is lowest.", "r²SCAN can give a metal moments that are too large, or that the real one lacks, and can choose the wrong order."], "caution": "The crystal's structure or ground state is in some doubt; see the notes after the results.", "values": {"mean_charges_e": {"Bi": 1.99, "Os": 2.16, "O": -1.05}, "charges_of_unlike_sites_e": {"O1": -1.14, "O2": -1.02, "O3": -1.0}, "mean_basin_volumes_Å3": {"Bi": 18.2, "Os": 10.7, "O": 11.3}}, "structure": {"cell": {"a": 16.061, "b": 4.876, "c": 5.489, "beta": 92.35}, "sites": [["Bi", "4e", 0, 0.2342, 0.25], ["Os", "8f", 0.1796, 0.2648, 0.8844], ["O", "8f", 0.0697, 0.0987, 0.9144], ["O", "8f", 0.1351, 0.4657, 0.6058], ["O", "8f", 0.2159, 0.0273, 0.168]], "relaxed_in": "r²SCAN", "starting_structure": "a calculated one from the Open Quantum Materials Database"}, "ground_state": {"method": "r²SCAN", "program": "our DFT code", "energy_above_hull_meV_per_atom": 0, "magnetic_order": "antiferromagnetic", "kind_of_order_is_decided_in_this_method": false}, "notes_on_the_results": {"notes": ["The remaining notes are on the crystal's structure and ground state.", "The magnetic order is undecided, since the lowest states are too close to rank with confidence.", "Spin–orbit coupling takes the ground state's density of states at the Fermi level from 0.31 to 0.43 per eV per atom.", "Spin–orbit coupling takes the ground state's largest spin moment from 0.32 to 0.04 μB."]}, "run_times": {"this_property": ["Our DFT code, r²SCAN single point with Bader charges (18 atoms, 400 k-points, spin-polarised): 1.8 min on 16 vCPUs (AMD EPYC)."]}}